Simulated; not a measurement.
{"material": "NiAl(110) on Sr-ended SrHfO₃(010) (orthorhombic perovskite structure)", "family": "metal films on oxides and halides", "design": {"metal": "NiAl(110)", "substrate": "SrHfO3(010):Sr"}, "interface": "NiAl(110) on Sr-ended SrHfO₃(010) (orthorhombic perovskite structure)", "metal_structure": "caesium chloride", "model": "A clean film on a clean face, at 0 K. It is strained to a common cell with at least six of its atoms to a layer, and never to a smaller one or a multiple of that, even where the two lattices match, so it usually meets the face at many different sites. The work of adhesion is the work to part them, or twice the metal's surface energy if that is less. The contact angle follows from it by the Young–Dupré equation.", "method": "r²SCAN+rVV10 with PAW at 450 eV, in the DFT code. The learned potential PET-MAD searched for the face's reconstruction and the film's placing, and DFT relaxed the lowest that it found, with the ceramic's lower half held and the film's outer layers rigid. There is no dipole correction. Each material's crystal and surface energy, and an insulator's band edges, were calculated once beforehand, and aren't among this design's timed runs.", "check_against_measurements": {"summary": "The work of adhesion was compared with published wetting, mostly read at second hand (Harding 1970, Ogino 1973, Li 1992, Gladkikh 2015, and others). Nearly all is of liquid drops, whose works were divided by 0.78, the median ratio of the liquids' measured tensions to the calculated surface energies. On 46 pairs, changes were 0.73 J/m² off, against 0.84 for predicting none, but changes of substrate alone were no better than predicting none, and Fe, Co and Ni on silica came out about 1 J/m² too low. So the least change is supported only for a change of metal. A single contact angle, fitted to all pairs, does better, at 0.60. Pairs that reacted in the laboratory were left out, though some are allowed here, such as Ti on MgO. The angle was not scored, and the height and the barrier are unchecked. Three pairs that were found later, on Y₂O₃ and BaTiO₃, were missed by 0.4 to 0.6 J/m², and leave those figures nearly as they are. Only 16 of the listed crystals were compared, so the rest are unchecked, as are films of Sb, Bi and compounds.", "properties": {"work of adhesion": {"bar": "missed, with an error in a change of 0.73 J/m² where at most 0.45 was allowed, and 73% of signs right where 80% were needed", "least_change_taken_as_resolved": "0.8 J/m²"}}, "failed": {"a work of adhesion's change between two substrates": "an error in a change of 0.68 J/m², against a bar of 0.45 and 0.60 for predicting no change"}}, "warnings": ["This face's ending names its highest atoms, or an ionic crystal's highest cation, which needn't make up its whole outer plane.", "The film is perfectly ordered, and none of its elements is let gather at a face. Its contact angle is only formal."], "caution": "Some of these results are doubtful; see the notes after them.", "work_of_adhesion_J_per_m2": 1.07, "work_to_part_J_per_m2": 1.07, "work_to_part_before_sides_relax_J_per_m2": 1.73, "work_to_part_by_PET_MAD_J_per_m2": 0.74, "given_back_as_sides_relax_J_per_m2": {"film": 0.46, "ceramic": 0.2}, "contact_angle_degrees": 118, "metal_surface_energy_J_per_m2": 2.0, "ceramic_surface_energy_mean_of_both_faces_J_per_m2": 1.52, "first_layer_above_highest_ceramic_atom_angstrom": 2.68, "first_layer_to_nearest_ceramic_atom": {"Al–Sr": {"least_angstrom": 3.18, "mean_angstrom": 3.32, "film_atoms": 6, "film_atoms_near_the_least": 6, "near_means_within_angstrom": 0.35}, "Al–O": {"least_angstrom": 1.83, "mean_angstrom": 3.02, "film_atoms": 6, "film_atoms_near_the_least": 2, "near_means_within_angstrom": 0.35}, "Al–Hf": {"least_angstrom": 3.98, "mean_angstrom": 4.92, "film_atoms": 6, "film_atoms_near_the_least": 2, "near_means_within_angstrom": 0.35}, "Ni–Sr": {"least_angstrom": 3.4, "mean_angstrom": 3.54, "film_atoms": 6, "film_atoms_near_the_least": 6, "near_means_within_angstrom": 0.35}, "Ni–O": {"least_angstrom": 3.4, "mean_angstrom": 3.59, "film_atoms": 6, "film_atoms_near_the_least": 6, "near_means_within_angstrom": 0.35}, "Ni–Hf": {"least_angstrom": 5.31, "mean_angstrom": 5.37, "film_atoms": 6, "film_atoms_near_the_least": 6, "near_means_within_angstrom": 0.35}}, "in_the_top_angstrom_of_a_cell_of_the_bare_face": "2 O and 2 Sr", "area_angstrom2": 66.5, "film_principal_strains": [0.0069, -0.0462], "angle_as_laid_between_film_shortest_in_plane_bond_and_face_shortest_repeat_degrees": 36.7, "k_mesh": [5, 2, 1], "electron_barrier_with_HSE06_edges_eV": 2.5, "ceramic_HSE06_gap_on_its_mesh_eV": 5.88, "barrier_range_over_the_middle_atoms_eV": 0.97, "barrier_definition": "The bulk's HSE06 conduction edge, lined up on the electrostatic potential at the slab's middle atoms, less the slab's r²SCAN+rVV10 Fermi level. The range is the span of those atoms' line-ups. That span is between single sites of a thin, relaxed slab, and isn't the mean's error. In 173 test designs the innermost atoms alone moved the mean by at most about 0.25 eV.", "bulk_HSE06_and_r2SCAN_edges_seconds_on_16_CPUs": 79, "crystals": ["SrHfO₃ is indexed in Pnma, with a = 5.781 Å, b = 8.139 Å, c = 5.754 Å, as DFT relaxed it. It started from the Materials Project's entry mp-3378, which PET-MAD relaxed first.", "NiAl is indexed in Pm-3m, with a = 2.857 Å, as DFT relaxed it. It started from the Crystallography Open Database's entry 9008802, which PET-MAD relaxed first."], "structure_relaxed_by_PET_MAD": {"cell_angstrom": [[5.754, 0.0, 0.0], [0.0, 11.562, 0.0], [0.0, 0.0, 26.413]], "elements": ["Sr", "Sr", "Sr", "Sr", "O", "O", "O", "O", "O", "O", "O", "O", "Hf", "Hf", "Hf", "Hf", "O", "O", "O", "O", "Sr", "Sr", "Sr", "Sr", "O", "O", "O", "O", "O", "O", "O", "O", "Hf", "Hf", "Hf", "Hf", "O", "O", "O", "O", "Al", "Al", "Al", "Al", "Al", "Al", "Ni", "Ni", "Ni", "Ni", "Ni", "Ni", "Al", "Al", "Al", "Al", "Al", "Al", "Ni", "Ni", "Ni", "Ni", "Ni", "Ni", "Al", "Al", "Al", "Al", "Al", "Al", "Ni", "Ni", "Ni", "Ni", "Ni", "Ni", "Al", "Al", "Al", "Al", "Al", "Al", "Ni", "Ni", "Ni", "Ni", "Ni", "Ni"], "positions_angstrom": [[5.695, 5.836, 11.718], [5.706, 0.162, 11.73], [2.903, 8.975, 11.702], [2.968, 2.812, 11.764], [5.511, 8.825, 11.966], [5.404, 2.704, 11.743], [3.254, 11.551, 11.729], [3.077, 5.473, 11.971], [1.617, 7.411, 10.161], [1.655, 1.658, 9.978], [1.253, 10.298, 10.03], [1.173, 4.582, 9.996], [2.887, 0.028, 9.779], [2.83, 5.737, 9.833], [0.022, 8.69, 9.818], [-0.002, 2.871, 9.804], [4.496, 7.025, 9.737], [4.513, 1.248, 9.42], [4.125, 9.881, 9.531], [4.088, 4.156, 9.545], [2.909, 8.519, 7.725], [2.909, 2.738, 7.725], [5.721, 11.41, 7.725], [5.721, 5.629, 7.725], [2.471, 5.868, 7.725], [2.471, 0.087, 7.725], [0.405, 8.758, 7.725], [0.405, 2.977, 7.725], [4.238, 10.039, 6.043], [4.238, 4.258, 6.043], [4.392, 7.149, 6.042], [4.392, 1.368, 6.042], [0.056, 8.648, 5.801], [0.056, 2.867, 5.801], [2.821, 11.539, 5.801], [2.821, 5.758, 5.801], [1.328, 10.22, 5.5], [1.328, 4.439, 5.5], [1.549, 7.33, 5.503], [1.549, 1.549, 5.503], [5.68, 8.939, 13.779], [5.72, 5.239, 14.883], [5.726, 13.038, 14.806], [8.581, 9.084, 14.889], [8.657, 5.442, 13.785], [8.58, 12.866, 14.8], [7.022, 10.934, 14.848], [7.146, 7.163, 14.832], [7.297, 3.409, 14.861], [4.393, 10.943, 14.876], [4.29, 7.178, 14.877], [4.154, 3.393, 14.889], [5.715, 10.998, 16.856], [5.723, 7.182, 16.835], [5.72, 3.317, 16.823], [8.588, 11.011, 16.82], [8.587, 7.143, 16.828], [8.592, 3.327, 16.865], [7.151, 9.082, 16.914], [7.156, 5.244, 16.915], [7.153, 12.944, 16.893], [4.277, 9.079, 16.912], [4.277, 5.249, 16.914], [4.277, 12.943, 16.884], [5.716, 9.088, 18.893], [5.716, 5.234, 18.893], [5.716, 12.942, 18.893], [8.592, 9.088, 18.893], [8.592, 5.234, 18.893], [8.592, 12.942, 18.893], [7.154, 11.015, 18.893], [7.154, 7.161, 18.893], [7.154, 3.307, 18.893], [4.277, 11.015, 18.893], [4.277, 7.161, 18.893], [4.277, 3.307, 18.893], [5.716, 11.015, 20.913], [5.716, 7.161, 20.913], [5.716, 3.307, 20.913], [8.592, 11.015, 20.913], [8.592, 7.161, 20.913], [8.592, 3.307, 20.913], [7.154, 9.088, 20.913], [7.154, 5.234, 20.913], [7.154, 12.942, 20.913], [4.277, 9.088, 20.913], [4.277, 5.234, 20.913], [4.277, 12.942, 20.913]]}, "structure_relaxed_by_DFT": {"cell_angstrom": [[5.754, 0.0, 0.0], [0.0, 11.562, 0.0], [0.0, 0.0, 26.413]], "elements": ["Sr", "Sr", "Sr", "Sr", "O", "O", "O", "O", "O", "O", "O", "O", "Hf", "Hf", "Hf", "Hf", "O", "O", "O", "O", "Sr", "Sr", "Sr", "Sr", "O", "O", "O", "O", "O", "O", "O", "O", "Hf", "Hf", "Hf", "Hf", "O", "O", "O", "O", "Al", "Al", "Al", "Al", "Al", "Al", "Ni", "Ni", "Ni", "Ni", "Ni", "Ni", "Al", "Al", "Al", "Al", "Al", "Al", "Ni", "Ni", "Ni", "Ni", "Ni", "Ni", "Al", "Al", "Al", "Al", "Al", "Al", "Ni", "Ni", "Ni", "Ni", "Ni", "Ni", "Al", "Al", "Al", "Al", "Al", "Al", "Ni", "Ni", "Ni", "Ni", "Ni", "Ni"], "positions_angstrom": [[5.686, 5.835, 11.692], [5.705, 0.168, 11.701], [2.909, 8.986, 11.676], [2.984, 2.808, 11.735], [5.516, 8.838, 11.97], [5.429, 2.698, 11.738], [3.24, 11.588, 11.726], [3.062, 5.474, 11.977], [1.619, 7.42, 10.153], [1.666, 1.674, 9.952], [1.258, 10.307, 10.022], [1.166, 4.597, 9.981], [2.889, 0.039, 9.771], [2.826, 5.741, 9.824], [0.028, 8.698, 9.808], [0.005, 2.876, 9.796], [4.486, 7.041, 9.739], [4.519, 1.253, 9.428], [4.132, 9.894, 9.54], [4.091, 4.162, 9.564], [2.909, 8.519, 7.725], [2.909, 2.738, 7.725], [5.721, 11.41, 7.725], [5.721, 5.629, 7.725], [2.471, 5.868, 7.725], [2.471, 0.087, 7.725], [0.405, 8.758, 7.725], [0.405, 2.977, 7.725], [4.238, 10.039, 6.043], [4.238, 4.258, 6.043], [4.392, 7.149, 6.042], [4.392, 1.368, 6.042], [0.056, 8.648, 5.801], [0.056, 2.867, 5.801], [2.821, 11.539, 5.801], [2.821, 5.758, 5.801], [1.328, 10.22, 5.5], [1.328, 4.439, 5.5], [1.549, 7.33, 5.503], [1.549, 1.549, 5.503], [5.684, 8.95, 13.786], [5.724, 5.225, 14.845], [5.723, 13.045, 14.77], [8.575, 9.094, 14.854], [8.645, 5.425, 13.794], [8.58, 12.854, 14.759], [7.001, 10.937, 14.835], [7.142, 7.165, 14.813], [7.314, 3.403, 14.845], [4.404, 10.943, 14.859], [4.292, 7.177, 14.857], [4.14, 3.387, 14.875], [5.714, 11.005, 16.825], [5.722, 7.174, 16.786], [5.72, 3.32, 16.772], [8.586, 11.007, 16.768], [8.586, 7.149, 16.777], [8.59, 3.319, 16.835], [7.145, 9.083, 16.88], [7.16, 5.243, 16.879], [7.152, 12.943, 16.847], [4.281, 9.081, 16.875], [4.271, 5.245, 16.875], [4.275, 12.944, 16.838], [5.714, 9.089, 18.844], [5.714, 5.235, 18.844], [5.714, 12.943, 18.844], [8.591, 9.089, 18.844], [8.591, 5.235, 18.844], [8.591, 12.943, 18.844], [7.153, 11.016, 18.844], [7.153, 7.162, 18.844], [7.153, 3.308, 18.844], [4.276, 11.016, 18.844], [4.276, 7.162, 18.844], [4.276, 3.308, 18.844], [5.714, 11.016, 20.865], [5.714, 7.162, 20.865], [5.714, 3.308, 20.865], [8.591, 11.016, 20.865], [8.591, 7.162, 20.865], [8.591, 3.308, 20.865], [7.153, 9.089, 20.865], [7.153, 5.235, 20.865], [7.153, 12.943, 20.865], [4.276, 9.089, 20.865], [4.276, 5.235, 20.865], [4.276, 12.943, 20.865]]}, "notes_on_the_results": {"warnings": ["The first layer has been pulled out of shape. For 2 of its 6 Al, the nearest atom of the film's other layers is 3.38 to 3.39 Å away, against 2.48 Å as it was laid. Parting the film just behind that layer wasn't calculated."]}, "run_times": ["search of a film's placings with PET-MAD (88 atoms): 74 s on 16 vCPUs (AMD EPYC).", "r²SCAN+rVV10 relaxation of a slab, 5 runs (40 to 88 atoms): 38 to 534 s each on 16 vCPUs (AMD EPYC, Intel Xeon).", "r²SCAN+rVV10 levels of a slab (88 atoms): 103 s on 16 vCPUs (Intel Xeon)."]}